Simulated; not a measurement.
{"formula": "Fe2Pd", "space_group": "Fd-3m", "property": "optical response and colour of a metal", "method": {"name": "r²SCAN", "program": "dft", "known_error": "In our tests on 21 metals, its reflectance near 633 nm missed the measured one by 4 percentage points in the median, but by 19 to 28 in copper, TiN and AuAl₂, and in an earlier test by 38 in VN."}, "notes": ["The spectrum is that of independent particles, without local fields or spin–orbit coupling. The free electrons' damping isn't calculated, but taken as 0.1 eV. The transitions between bands are smeared by 0.1 eV, and their lifetimes, which would smooth peaks and dips, are left out.", "A reflectance is a flat surface's at normal incidence, and the colour is that of its mirror reflection in daylight. They and ε are means over polarisations. The film is free-standing and has that mean ε, and the sunlight is AM1.5G. The sphere is far smaller than the wavelength, and a value for a range is a mean over photon energy. The dip is the lowest clear local minimum from 390 to 750 nm, and its place is only rough.", "These are the figures of the magnetic order that is given, and can change much with that order. The plasma energy and colour can be far off if the moments are false.", "The lowest plasmon is taken as the first energy at which ε₁ rises through zero with an ε₂ under 2, or under 5 if that zero is sharp. The strongest peak of energy loss can lie far higher. Over 8 eV ε₁ often grazes zero, so the plasmon can be many eV wide, and another zero could have counted. Its energy hasn't been tested against measurement.", "The remaining notes are on the crystal's structure and ground state.", "r²SCAN puts the magnetic metals Cr, Fe and Co too low in energy beside many of their compounds, so one that has been made can seem unstable, most of all where that element is among its competing phases.", "r²SCAN can give a metal moments that are too large, or that the real one lacks, and can choose the wrong order."], "values": {"unscreened_plasma_energy_of_free_electrons_eV": 5.89, "lowest_plasmon_eV": 8.88, "interband_onset_eV": null, "reflectance_percent": {"450 nm": 57, "550 nm": 53, "633 nm": 51, "650 nm": 52}, "permittivity_at_633_nm": {"ε1": 3.3, "ε2": 20}, "dip_in_reflectance": {"wavelength_nm": 630, "reflectance_percent": 51}, "interband_ε2": {"0.5 eV": 18, "0.75 eV": 18, "1 eV": 22, "1.25 eV": 23, "1.5 eV": 24, "2 eV": 20, "3 eV": 21, "5 eV": 6.3}, "colour_CIELAB": {"L*": 78, "a*": -1, "b*": -4, "C*": 4}, "sunlight_absorbed_by_an_opaque_piece_percent": 40, "daylight_through_a_10_nm_film_percent": 20, "absorption_of_a_small_sphere_in_water_um2_per_um3": {"400 to 700 nm": 11, "700 to 1350 nm": 5.9}, "mean_interband_ε2_from_800_to_2500_nm": 21}, "structure": {"origin_choice": 2, "cell": {"a": 6.792}, "sites": [["Fe", "16c", 0, 0, 0], ["Pd", "8b", 0.375, 0.375, 0.375]], "relaxed_in": "r²SCAN", "starting_structure": "a calculated one from the Open Quantum Materials Database"}, "ground_state": {"method": "r²SCAN", "program": "dft", "energy_above_hull_meV_per_atom": 73, "magnetic_order": "ferromagnetic"}, "notes_on_the_results": {"notes": ["The mean ε₁ first rises through zero at 1.72 eV, but with an ε₂ of 21 that is too damped to count as a plasmon. The lowest zero that is sharp, or has little loss, is the plasmon at 8.88 eV.", "Up to 8 eV, the mean ε₂ of the transitions between bands has local peaks of 25 at 1.4 eV and 23 at 2.4 eV. It is already over 1 at 0.3 eV, the lowest energy that is looked at, so no onset is given. A clear window, in which it stays under 1 just above the plasmon, is looked for only where the plasmon lies under 5 eV.", "The absorption of a small sphere of it in water has no strong, clear peak between 0.5 and 5 eV, but rises to 85 μm² per μm³ by 5 eV. The sphere's plasmon needs ε₁ near −3.5 and a small ε₂."]}, "run_times": {"this_property": ["r²SCAN single point with independent-particle optics (6 atoms, 10×10×10 k-mesh, 56 empty bands, spin-polarised): 4.0 min on 4 vCPUs (AMD EPYC)."]}}